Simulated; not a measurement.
{"formula": "NbON", "space_group": "Fdd2", "property": "effective masses", "method": {"name": "r²SCAN without spin–orbit coupling or phonons, as the bare bands' conductivity masses, averaged over each edge's carriers at 300 K", "program": "The DFT code and BoltzTraP2 26.3.1", "known_error": "In our tests against HSE06 with spin–orbit coupling, r²SCAN's mean masses were 8% off for the electrons of 12 semiconductors and 13% off for the holes of nine, which were mostly too light."}, "notes": ["A carrier's mass is the harmonic mean over directions.", "The distance to the next band is the least at one k-point, among the states within 0.1 eV of the edge.", "Coordinates of k are in the reciprocal axes of the conventional cell.", "The remaining notes are on the crystal's structure and ground state.", "The gap in r²SCAN is typically 20 to 30% too narrow, by our tests."], "structure": {"cell": {"a": 8.153, "b": 10.002, "c": 6.361}, "sites": [["Nb", "16b", 0.0502, 0.2265, 0], ["O", "16b", 0.091, 0.1492, 0.2861], ["N", "16b", 0.0293, 0.1251, 0.7184]], "relaxed_in": "r²SCAN", "starting_structure": "a calculated one from the Alexandria database"}, "values": {"electron_mass_mₑ": 0.72, "electron_masses_by_direction_mₑ": {"along b": 0.37, "along c": 0.84, "along a": 4.4}, "electron_density_of_states_mass_mₑ": 1.1, "effective_density_of_conduction_states_at_300_K_per_cm3": 2.9e+19, "conduction_bottom_at": "Γ", "distance_to_the_next_conduction_band_eV": 0.51, "hole_mass_mₑ": 0.98, "hole_masses_by_direction_mₑ": {"along b": 0.6, "along a": 1.2, "along c": 1.8}, "hole_density_of_states_mass_mₑ": 1.7, "effective_density_of_valence_states_at_300_K_per_cm3": 5.7e+19, "valence_top_at": "near k = (0, 0, 0.2)", "distance_to_the_next_valence_band_eV": 0.09}, "ground_state": {"method": "r²SCAN", "program": "dft", "energy_above_hull_meV_per_atom": 71, "magnetic_order": "none"}, "notes_on_the_results": {"notes": ["The remaining notes are on the crystal's structure and ground state.", "The crystal lies 71 meV per atom above another structure of this formula, a measured one (COD 1525453) in space group P2_1/c."]}, "run_times": {"this_property": ["r²SCAN single point with band energies, 3 runs (12 atoms, 72 k-points): from 9 s (bands at 1 k-point) to 32 s (bands at 79 k-points) on 4 vCPUs, summing to 61 s.", "r²SCAN single point with band energies, 4 runs (12 atoms, 72 k-points): from 18 s (bands at 320 k-points) to 26 s (bands at 277 k-points) on 16 vCPUs, summing to 91 s.", "BoltzTraP2, band interpolation and Boltzmann transport (12 atoms, 5 bands, 601 irreducible k-points): 34 s on 4 vCPUs (Intel Xeon).", "Together these used 31 vCPU-minutes."]}}